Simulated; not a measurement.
{"formula": "Mg6AuZn2", "space_group": "P-3m1", "property": "Mössbauer parameters", "of": {"nucleus": "197Au"}, "method": {"name": "r²SCAN", "program": "dft", "known_error": "Those of linear gold(I) were 11 to 38% too small, and those of square-planar gold(III) up to 1.9 mm/s off, most of all where the measured one is near zero."}, "notes": ["Spin–orbit coupling is left out, which can move the gradients at and beside Au. In our tests it moved some heavy elements' by next to nothing, and Bi's in Bi₂Se₃ by over half.", "The line was fitted to shifts from −1.47 to +2.45 mm/s, so one outside that range may be further off."], "values": {"sites": {"Au": {"isomer_shift_mm_per_s": null, "quadrupole_splitting_mm_per_s": 0.47, "Vzz_1e21_V_per_m2": 4.44, "asymmetry": 0, "Vzz_axis": "along c (towards a neighbouring Mg)"}}}, "structure": {"cell": {"a": 4.742, "c": 8.756}, "sites": [["Mg", "2c", 0, 0, 0.3086], ["Mg", "2d", "1/3", "2/3", 0.0917], ["Mg", "2d", "1/3", "2/3", 0.4423], ["Au", "1a", 0, 0, 0], ["Zn", "2d", "1/3", "2/3", 0.7582]], "relaxed_in": "r²SCAN", "starting_structure": "a calculated one from the Alexandria database"}, "ground_state": {"method": "r²SCAN", "program": "dft", "energy_above_hull_meV_per_atom": 92, "magnetic_order": "none"}, "notes_on_the_results": {"notes": ["The parameters are for atoms at rest. Velocities are for the γ ray of 77.3 keV. The splitting has the sign of eQVzz, for the ground level's tabulated quadrupole moment Q of +547 mb (Stone, IAEA, INDC(NDS)-0833, 2021).", "At Au the isomer shift comes out as +5.35 mm/s.", "By Löwdin's projections in the DFT code, Au's d orbitals hold 9.83 electrons, and dxy + dx²−y² − (dxz + dyz)/2 − dz² is 0.00, with z along the axis of Vzz. These counts move charge from anions to cations, so they compare only between sites with like neighbours, and to about 0.03 electron. A positive imbalance makes Vzz more positive, but uneven p orbitals, which aren't counted, often outweigh it.", "The isomer shift is against a source in Pt, from the density at the nucleus by a straight line that is fitted to the measured shifts of 12 sites. It misses those by nearly a fifth of their range, so the shift isn't given as a value."]}, "run_times": {"this_property": ["r²SCAN single point with electric field gradients (9 atoms, 2,890 k-points): 42 s on 4 vCPUs (Intel Xeon).", "r²SCAN single point with electric field gradients on a coarser k-mesh as a check (9 atoms, 1,536 k-points): 60 s on 4 vCPUs (Intel Xeon).", "r²SCAN single point (9 atoms, 576 k-points): 32 s on 4 vCPUs (Intel Xeon).", "Together these used 8.9 vCPU-minutes."]}}